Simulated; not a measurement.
{"formula": "KAgAl2Cl8", "space_group": "R-3", "property": "refractive index and optical absorption", "method": {"name": "r²SCAN+rVV10 by independent particles, moved to HSE06's gap, without excitons, local fields, phonons or spin–orbit coupling", "program": "dft", "known_error": "In our tests on 54 crystals with direct gaps over 1.2 eV, it missed the refractive index measured below the gap by 3% on average, while Abbe numbers were about a quarter too high, and absorption near the edge was often only half the measured."}, "notes": ["The onsets rest on HSE06's gap, which is too narrow in such halides, and leave out excitons, which lower a real edge and so take back part of that error. In our tests on five, that gap lay from 1.5 eV under the measured edge of absorption to 0.3 above it.", "The remaining notes are on the crystal's structure and ground state.", "r²SCAN+rVV10 puts Cu's and Ag's filled d levels too high, so such a compound's gap is typically 1 to 2 eV too narrow, and can close."], "caution": "Some of these results are doubtful; see the notes after them.", "structure": {"cell": {"a": 6.294, "c": 26.653}, "sites": [["K", "3a", 0, 0, 0], ["Ag", "3b", 0, 0, 0.5], ["Al", "6c", 0, 0, 0.2514], ["Cl", "6c", 0, 0, 0.3317], ["Cl", "18f", -0.0023, 0.3541, 0.44]], "relaxed_in": "r²SCAN+rVV10", "starting_structure": "a calculated one from the Alexandria database"}, "values": {"refractive_index_at_long_wavelengths": 1.69, "electronic_permittivity": 2.86, "refractive_index_at_589_nm": 1.71, "birefringence_at_long_wavelengths": 0.006, "birefringence_at_589_nm": 0.006, "abbe_number": 49, "onset_of_direct_absorption_at_1_per_μm_eV": 6.19, "onset_above_band_gap_eV": 0.84, "onset_of_direct_absorption_at_10_per_μm_eV": 7.14, "direct_absorption_at_589_nm_per_μm": 0, "efficiency_of_an_ideal_solar_cell_0.5_μm_thick_by_direct_absorption_percent": 0.0}, "ground_state": {"method": "r²SCAN+rVV10", "program": "dft", "energy_above_hull_meV_per_atom": 4, "magnetic_order": "none"}, "notes_on_the_results": {"notes": ["Every transition is moved up by 1.05 eV, which makes the least direct gap 5.50 eV, as in HSE06. The band gap in HSE06 is 5.34 eV, and without phonons nothing is absorbed between the two.", "The transition across r²SCAN+rVV10's least direct gap, at Γ, is forbidden or nearly so: its Kane energy 2|p|²/m is under 0.01 eV. The first transition at that point whose mean Kane energy is 1 eV or more lies 1.00 eV higher.", "Direct absorption that is under 1 per μm, but can still matter in a thick piece, begins at the least direct gap of 5.50 eV.", "Some polarisation reaches 1 per μm at 6.16 eV, but from 6.34 to 6.55 eV none does, and only at 6.65 eV do they all. By axis, it is first reached at 6.16 eV across c and 6.65 eV along c. In between, the strongest absorption falls back to 0.06 per μm, at 6.43 eV.", "Up to 12 eV, the mean ε₂, smoothed by 0.1 eV, has peaks of 2.4 at 8.4 eV, 4.2 at 9.6 eV and 5.4 at 11.4 eV.", "A weaker band lies below the main absorption, and the onset at 1 per μm may be either's."]}, "run_times": {"this_property": ["HSE06 single point with band energies (12 atoms, 25 k-points, bands at 3 k-points): 9 s on 16 vCPUs (AMD EPYC).", "r²SCAN+rVV10 single point with independent-particle optics (12 atoms, 81 k-points, 101 bands, k·p interpolation between the k-points): 23 s on 4 vCPUs (AMD EPYC).", "r²SCAN+rVV10 single point with independent-particle optics (12 atoms, 81 k-points, 1 k-point for the optics, 28 empty bands): 17 s on 4 vCPUs (AMD EPYC).", "Together these used 5.1 vCPU-minutes."]}}